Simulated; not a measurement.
{"formula": "MnV(PO4)2(OH)2", "space_group": "P-1", "property": "magnetocrystalline anisotropy and orbital moments", "method": {"name": "r²SCAN with spin–orbit coupling, in the projected form, by second variation, without the spins' canting", "program": "dft", "known_error": "Our tests hardly cover such a crystal, and so don't give its error. r²SCAN has no unique form for spins that can tilt. On 60 random magnets with small cells, in the DFT code but with older PAW data and coarser k-meshes, the spin–orbit part in its multicollinear form, which we trust less, differed from the projected form's by a median of 21%, and had the other sign for 6."}, "notes": ["The anisotropy is for 0 K, and includes the dipolar energy. We haven't tested the orbital moments against measurements.", "The remaining notes are on the crystal's structure and ground state.", "In our tests on oxides, the gap in r²SCAN with a U missed measured ones by 0.5 eV on average, and was about as often too wide as too narrow.", "r²SCAN+U can choose the wrong magnetic order, or give one to a crystal that really has none."], "caution": "Some of these results are doubtful; see the notes after them.", "structure": {"cell": {"a": 5.112, "b": 5.168, "c": 7.116, "alpha": 106.02, "beta": 107.83, "gamma": 100.69}, "sites": [["Mn", "1a", 0, 0, 0], ["V", "1b", 0, 0, 0.5], ["H", "2i", 0.3291, 0.9599, 0.3066], ["P", "2i", 0.3259, 0.6724, 0.7696], ["O", "2i", 0.1082, 0.6863, 0.8766], ["O", "2i", 0.1231, 0.9435, 0.2635], ["O", "2i", 0.2538, 0.3642, 0.6259], ["O", "2i", 0.3093, 0.8602, 0.6334], ["O", "2i", 0.3671, 0.2386, 0.0673]], "relaxed_in": "r²SCAN+U (U = 1.7 eV on Mn and 1 eV on V)", "starting_structure": "a calculated one from the Materials Project"}, "values": {"anisotropy_constant_MJ_per_m3": 0.083, "anisotropy_energy_meV_per_magnetic_atom": 0.043, "easy_axis": "[0.03 1 −0.82]", "hard_axis": "[1 0.55 0.47]", "direction_is_clear_of_the_known_error": false, "spin_magnetisation_T": 0.28, "orbital_moments_μB": {"spins along [0.03 1 −0.82]": {"Mn": -0.016, "V": -0.018}, "spins along [−0.52 1 0.62]": {"Mn": -0.016, "V": -0.019}}}, "ground_state": {"method": "r²SCAN+U", "program": "dft", "energy_above_hull_meV_per_atom": 46, "magnetic_order": "ferromagnetic"}, "notes_on_the_results": {"notes": ["These values may be far off, even in sign, since it is an insulator whose V has 1 of one spin's d orbitals, and none of the other's, over 80% full.", "Spin–orbit coupling is added to the collinear state by second variation. In r²SCAN the spin moments within atomic spheres are Mn 2.53, V 0.79 μB. This calculation leaves out the U, so its moments and gap differ from the ground state's. The magnetic atoms are taken to be those of Mn and V. Without spin–orbit coupling, and on a rough k-mesh, the gap is about 0.9 eV.", "The easiest direction comes out as [0.03 1 −0.82]. Spins along [−0.52 1 0.62] cost 0.043 meV per magnetic atom more, and along [1 0.55 0.47], the hardest, 0.079. The barrier between the first two is K = 0.083 MJ/m³. K is less than semilocal functionals usually miss by in an insulator, so which direction is easier isn't settled.", "In meV per magnetic atom, the energy along [−0.52 1 0.62] less that along [0.03 1 −0.82] is made of +0.040 from spin–orbit coupling in second variation and +0.002 from the dipolar fields between the atoms (without a sample's shape). Half the change in each element's spin–orbit energy is Mn +0.038, V +0.001, H +0.000, P +0.000, O +0.002. That splits what two elements cause together equally between them, and would add up to the first part if second order were exact.", "Orbital moments are means over a site's atoms, projected on orthogonalised (Löwdin) atomic orbitals, in second variation, and positive where parallel to the atom's spin.", "The anisotropy field 2|K|/M would be 0.74 T and the hardness 1.14, but no field, magnetic hardness or energy product is given as a value, since K's sign isn't settled.", "The dipolar part is summed over the spin density of the run without spin–orbit coupling. It leaves out each atom's field on itself, taking an atom to be all the points that lie nearest to it. With touching spheres as the atoms, it would be +0.003 meV per magnetic atom, in place of +0.002.", "In its projected form, r²SCAN sees the spin density only along the direction that is being tested, so a tilt of the spins away from that direction has no exchange field. Symmetry lets the spins cant when they lie along some of these directions. The projected form leaves out the energy of that canting, which can exceed the whole anisotropy, and reverse its sign. Second variation in the multicollinear form, which includes canting but can also give an ion a false anisotropy, above all one of spin ½, would make the whole energy along [−0.52 1 0.62] less that along [0.03 1 −0.82] +0.030 meV per magnetic atom, in place of +0.043, and [1 0.78 −0.75] the easiest direction.", "The finest k-mesh has 768 points, with a smearing of 0.05 eV. The directions are compared by their free energies at that smearing. The PAW data and the cutoff, of 594 eV, are the defaults of the DFT code."]}, "run_times": {"this_property": ["r²SCAN single point, 2 runs (16 atoms, spin-polarised): 36 s (75 k-points) and 38 s (96 k-points) on 4 vCPUs (Intel Xeon).", "NumPy and SciPy, dipolar sum over the spin density: 12 s on 4 vCPUs (Intel Xeon).", "r²SCAN single point with force-theorem magnetic anisotropy, continued from the converged state, 2 runs (16 atoms, 96 k-points, 768-point k-mesh for the non-self-consistent bands, spin-polarised): 6.2 to 8.0 min each on 4 vCPUs (Intel Xeon).", "Together these used 62 vCPU-minutes."]}}